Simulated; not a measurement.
{"formula": "BaCoGa6", "space_group": "P4/mmm", "property": "electric field gradients and quadrupole couplings", "method": {"name": "r²SCAN", "program": "dft", "known_error": "In our tests on 74 crystals, none a known magnet or with a U, 83 quadrupole couplings lay typically 10% from the measured ones, but small ones can be far off, and in four salts with nearly degenerate d orbitals Fe's Mössbauer splittings were mostly 1.6 to 3 times too large."}, "notes": ["The gradients are for atoms at rest. Vzz is the tensor's principal value of largest size. A coupling is the size of eQVzz/h, for the isotope's tabulated quadrupole moment Q (Stone, IAEA, INDC(NDS)-0833, 2021). A site's number counts its element's sites in the structure's order.", "The gradients are those of the magnetic state, whose order, uneven filling of the orbitals or slight distortion can give a site a gradient or an asymmetry that the structure's symmetry forbids. Where it makes a site's atoms differ, the largest is given. An NQR line leaves out the hyperfine field of that order, which would split it.", "The remaining notes are on the crystal's structure and ground state.", "r²SCAN puts the magnetic metals Cr, Fe and Co too low in energy beside many of their compounds, so one that has been made can seem unstable, most of all where that element is among its competing phases."], "caution": "Some of these results are doubtful; see the notes after them.", "values": {"sites": {"Ba": {"Vzz_1e21_V_per_m2": 2.2, "asymmetry": 0.0, "isotope": "137Ba", "quadrupole_coupling_size_MHz": 12.5, "highest_NQR_line_MHz": 6.27}, "Co": {"Vzz_1e21_V_per_m2": 8.67, "asymmetry": 0.0, "isotope": "59Co", "quadrupole_coupling_size_MHz": 88.0, "highest_NQR_line_MHz": 18.9}, "Ga1": {"Vzz_1e21_V_per_m2": -1.03, "asymmetry": 0.0, "Vzz_axis": "along c (towards a neighbouring Ga)", "isotope": "69Ga", "quadrupole_coupling_size_MHz": 4.27, "highest_NQR_line_MHz": 2.13}, "Ga2": {"Vzz_1e21_V_per_m2": 6.89, "asymmetry": 0.39, "Vzz_axis": "at right angles to c", "isotope": "69Ga", "quadrupole_coupling_size_MHz": 28.5, "highest_NQR_line_MHz": 14.6}}}, "structure": {"cell": {"a": 4.392, "c": 8.056}, "sites": [["Ba", "1a", 0, 0, 0], ["Co", "1b", 0, 0, 0.5], ["Ga", "2h", 0.5, 0.5, 0.1591], ["Ga", "4i", 0, 0.5, 0.3401]], "relaxed_in": "r²SCAN", "starting_structure": "a calculated one from the Alexandria database"}, "ground_state": {"method": "r²SCAN", "program": "dft", "energy_above_hull_meV_per_atom": 77, "magnetic_order": "antiferromagnetic"}, "notes_on_the_results": {"notes": ["At Ga1, a coarser mesh of k-points changes the gradient by 5%.", "By Löwdin's projections, Ga1's p orbital along the axis of Vzz holds 0.72 electrons, and the two across it 0.71 each on average; Ga2's p orbital along the axis of Vzz holds 0.58 electrons, and the two across it 0.75 each on average. These counts move charge from anions to cations, so they compare only between sites with like neighbours, and to about 0.03 electron. In our tests an imbalance of under 0.2 electron followed the gradient poorly.", "At Ba and Co, a coarser mesh of k-points may change the gradient by up to a quarter, or by 0.04 × 10²¹ V/m² where it is small.", "The remaining notes are on the crystal's structure and ground state.", "Only some starts reach its moments, and DFT often gives such a metal moments that the real one lacks, so this one's may not be real."]}, "run_times": {"this_property": ["r²SCAN single point with electric field gradients, 2 runs (16 atoms, spin-polarised): 13 s (294 k-points) and 30 s (600 k-points) on 16 vCPUs (AMD EPYC).", "r²SCAN single point (16 atoms, 294 k-points, spin-polarised): 20 s on 16 vCPUs (AMD EPYC).", "Together these used 17 vCPU-minutes."]}}